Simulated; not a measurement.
{"formula": "DyNiBi", "space_group": "F-43m", "property": "elastic stiffness", "method": {"name": "r²SCAN, from the stresses under strains of about 1% with the atoms relaxed, at 0 K", "program": "our DFT code", "known_error": "In our tests of r²SCAN on semiconductors and insulators without moments, the bulk modulus was typically 6% from the measured one (167 crystals), and the shear modulus 4%, mostly too high (57)."}, "notes": ["The constants are the independent ones, in Voigt's notation.", "The first three moduli are a polycrystal's, as Hill's means of Reuss's and Voigt's bounds, and they give the sound speeds and the Debye temperature. The hydrostatic bulk modulus is a single crystal's, in the limit of zero pressure. The minimum conductivity is Cahill's estimate of what vibrations alone would carry in the same solid fully disordered, at high temperature, and isn't the crystal's.", "An elastically stable crystal can still have unstable vibrations.", "With 4f held in the core, any softening from those electrons' order or their response to a strain is left out. In our tests on 19 such crystals of trivalent lanthanides, eight of them elements, the bulk modulus was typically 4% from the measured one.", "The values leave out spin–orbit coupling.", "The remaining notes are on the crystal's structure and ground state.", "Dy is calculated as trivalent, with its 4f electrons held in the core, so their moment and levels are left out. Its PAW file is pslibrary's, regenerated with an added f projector that was set by agreement with VASP.", "Without spin–orbit coupling, the gap in r²SCAN of a compound of Pb, Bi or Po can be far wider than the real one, as it is in PbTe and Bi₂Te₃.", "The ground state's values with spin–orbit coupling are our DFT code's without it, plus the changes that VASP finds in r²SCAN, since our DFT code can't add it with our PAW files that hold 4f electrons in the core."], "caution": "The crystal's structure or ground state is in some doubt; see the notes after the results.", "values": {"bulk_modulus_GPa": 90.1, "shear_modulus_GPa": 56.1, "young_modulus_GPa": 139, "poisson_ratio": 0.24, "elastically_stable": true, "elastic_constants_GPa": {"C11": 187, "C12": 41.8, "C44": 47.3}, "density_g_per_cm3": 10.8, "hydrostatic_bulk_modulus_GPa": 90.1, "bulk_modulus_bounds_GPa": [90.1, 90.1], "shear_modulus_bounds_GPa": [54.9, 57.3], "universal_anisotropy_index": 0.23, "bulk_over_shear_modulus": 1.61, "young_moduli_along_x_y_z_GPa": [171, 171, 171], "linear_compressibilities_along_x_y_z_per_TPa": [3.7, 3.7, 3.7], "longitudinal_sound_speed_km_per_s": 3.91, "transverse_sound_speed_km_per_s": 2.28, "mean_sound_speed_km_per_s": 2.53, "debye_temperature_K": 269, "minimum_lattice_thermal_conductivity_W_per_m_K": 0.6}, "structure": {"cell": {"a": 6.428}, "sites": [["Dy", "4a", 0, 0, 0], ["Ni", "4c", 0.25, 0.25, 0.25], ["Bi", "4b", 0.5, 0.5, 0.5]], "relaxed_in": "r²SCAN", "starting_structure": "a calculated one from the Materials Project"}, "ground_state": {"method": "r²SCAN", "program": "our DFT code", "energy_above_hull_meV_per_atom": 0, "magnetic_order_without_4f_moments": "none"}, "notes_on_the_results": {"notes": ["The remaining notes are on the crystal's structure and ground state.", "The ground state's band edges weren't searched for again with spin–orbit coupling, so its gap with that may be too wide."]}, "run_times": {"this_property": ["Our DFT code, r²SCAN relaxation in a fixed cell for the elastic constants, 2 runs (3 atoms, 16×16×16 k-mesh, 5 steps): 61 to 63 s each on 16 vCPUs (AMD EPYC)."]}}